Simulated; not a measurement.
{"material": "amorphous SiO₂/largely crystalline HfO₂ with an oxide layer of 50% Dy and 50% Ga", "family": "dipole layers between amorphous silica and largely crystalline hafnia", "design": {"dopant": "Ga", "codopant": "Dy", "share": 50}, "added_cations_1e14_per_cm2": {"Dy": 3.63, "Ga": 3.63}, "method": "Learned potentials made this structure. NEP89 quenched the two films, and PET-MAD relaxed them, and then, with every mass set to 25 u, melted the middle of the stack at 5000 K, held it at 3200 K for 4.5 ps, cooled it to 1400 K in 9 ps and then to 100 K, and relaxed it. r²SCAN in our DFT code at 500 eV (PAW, Γ point, dipole correction) then relaxed it for up to 12 steps, towards 0.12 eV/Å. Atoms tagged 0 stayed where the potentials put them, and those tagged 2 moved as one body. The undoped stacks' and crystalline oxides' values were calculated beforehand in our DFT code, with the same PAW files. A threshold shift is the vacuum step of a blank, which is the same stack with a layer of HfO₂, less this stack's. The learned potential is poor for open 4f shells, so it melted Y in place of Dy, and only the DFT relaxation tells the two apart. There Dy is trivalent, with its 4f electrons held in the core, so their levels are left out of the gap.", "check_against_measurements": "This method missed its check: for six elements, differences between mean shifts were 0.32 V off, where 0.25 was allowed and predicting no change gives 0.44. That supports a large change's direction, and not its size. The other quantities are unchecked. Measured with Dy alone, in other stacks: about −0.25 V from a 1 nm cap, of which an unknown share reached the interface (Van Elshocht et al., Journal of Vacuum Science and Technology B 27, 209, 2009). No measured shift was compared for Ga.", "limits": "There is no silicon channel, gate metal or fixed charge, and the layer was put at the interface by hand. The potentials have no explicit long-range electrostatics. PET-MAD's energies favour large dipoles more than r²SCAN's do, so it probably exaggerates differences between layers. The slab's free faces can set its gap. The melt's height is fixed by an assumed volume for each oxide, which the added thickness mostly repeats.", "note": "This is one small glass. Its step scatters from glass to glass by 0.6 to 1.2 V, depending on the layer, so only the mean of many is a prediction. A state's shares are as our DFT code divides it among the atoms, and another division would give other shares.", "caution": "Some of these results are doubtful; see the notes after them.", "zero_of_the_shifts": "The blank only adds HfO₂ to HfO₂, which should shift nothing, yet its vacuum step lies 0.26 ± 0.05 V from that of the stack with no layer, for an unknown cause. So the zero of these shifts is unsure by about that much, and those from the blank were mostly more negative than the measured ones. This layer's mean shift is negative from the blank and positive from the stack with no layer, so the calculation doesn't show which way it moves a threshold.", "threshold_shift_of_all_cells_V": {"mean": -0.204, "standard_error": 0.069, "cells": 127, "mean_from_the_stack_with_no_layer": 0.061}, "r2SCAN": {"vacuum_step_hafnia_less_silica_eV": -1.042, "slab_gap_eV": 4.076, "highest_filled_state_shares": {"Si": 0.0, "O": 0.96, "Hf": 0.03, "Dy": 0.0, "Ga": 0.0}, "lowest_empty_state_shares": {"Si": 0.0, "O": 0.39, "Hf": 0.6, "Dy": 0.01, "Ga": 0.0}, "threshold_shift_V": -0.753, "largest_force_left_eV_per_angstrom": 0.095, "dopants": {"Dy": {"effective_coordination_number": 4.86, "oxygen_bond_angstrom": 2.276, "share_of_its_oxygens_on_Si": 0.33, "share_of_its_oxygens_on_Hf": 0.61}, "Ga": {"effective_coordination_number": 4.17, "oxygen_bond_angstrom": 1.861, "share_of_its_oxygens_on_Si": 0.2, "share_of_its_oxygens_on_Hf": 0.73}}, "Si_O_Si_bridges": 45, "oxygens_on_one_Si": 6, "O_O_bonds": 0}, "structure_from_the_learned_potentials": {"cell_angstrom": [10.5, 10.5, 29.0], "elements": "Si O O Si O O Si O O O O O O O O O O O Si Si O Si O O O O Si Si O O Si O O Si Si O Si O Si Si O O O O Si Si O O O O O O O Si Si O O O Si Si Si O O Si O O O Si O O O Si O O O O Hf O O O O Hf O O O O Hf O O O O O O Hf O Hf O O Hf O O O O Hf Hf Hf Hf Hf O Hf Hf Hf Hf O Hf Hf Hf O Hf O O O O Hf O Hf O O O O O O O O O O Hf O O Hf O Hf O O O O O Dy O Ga O Dy O O Ga O O O O Dy O Dy Ga Ga", "tags": "00100110100011011001000010011011101100100111100001101101110010010111010111121121111211222212122221221222112121112122112211122111221212221122211211111111111111111111", "positions_angstrom": [[9.808, 4.388, 6.117], [6.827, 3.411, 7.91], [9.758, 6.554, 12.1], [0.954, 9.727, 6.564], [6.502, 7.398, 5.568], [4.743, 6.793, 10.126], [3.002, 4.509, 9.304], [2.878, 5.903, 8.473], [8.562, 7.457, 9.909], [0.759, 0.532, 5.578], [5.803, 4.938, 6.12], [9.678, 7.114, 7.572], [8.443, 3.815, 12.128], [4.546, 0.294, 11.422], [9.866, 4.404, 7.731], [3.011, 8.399, 9.206], [1.335, 0.464, 13.772], [4.779, 7.23, 7.405], [6.358, 0.833, 6.552], [8.69, 10.421, 11.211], [8.28, 4.0, 5.722], [10.03, 7.358, 6.009], [0.396, 3.266, 5.624], [7.738, 0.859, 7.451], [6.326, 4.104, 10.476], [0.888, 8.255, 5.883], [6.811, 3.658, 6.314], [9.959, 6.942, 10.597], [2.142, 9.905, 11.247], [4.859, 0.7, 7.268], [0.08, 4.178, 9.171], [6.394, 2.064, 12.138], [6.211, 4.388, 13.198], [3.263, 0.778, 7.702], [5.814, 3.264, 9.171], [3.198, 4.901, 10.891], [3.914, 7.117, 8.748], [10.159, 9.804, 7.586], [5.983, 0.94, 11.065], [6.037, 6.415, 6.763], [4.265, 3.652, 8.729], [0.331, 2.895, 12.918], [5.868, 1.702, 9.634], [1.633, 3.724, 9.036], [3.862, 6.302, 11.437], [0.844, 1.93, 6.429], [7.196, 6.24, 7.922], [6.655, 10.052, 5.571], [10.175, 5.834, 5.442], [2.537, 1.891, 11.894], [0.007, 5.607, 9.88], [2.39, 1.992, 6.992], [0.542, 8.103, 10.241], [3.068, 0.709, 10.91], [7.415, 8.677, 5.965], [9.269, 9.359, 12.248], [10.001, 3.063, 10.22], [3.087, 0.977, 9.322], [9.21, 0.554, 8.098], [8.287, 7.394, 8.34], [1.714, 2.01, 13.317], [6.299, 2.237, 5.707], [8.869, 8.301, 5.321], [2.062, 8.45, 10.518], [10.222, 1.77, 7.629], [3.064, 6.468, 15.415], [7.07, 10.267, 11.089], [6.823, 3.623, 11.968], [7.6, 8.695, 7.608], [9.152, 0.243, 9.682], [2.43, 9.941, 7.232], [9.638, 2.799, 11.772], [6.213, 0.308, 20.015], [7.922, 2.946, 18.035], [9.476, 1.469, 15.431], [6.242, 9.005, 23.668], [8.2, 6.282, 19.514], [7.348, 5.677, 17.79], [2.744, 9.008, 23.67], [4.56, 4.948, 17.997], [9.057, 8.998, 16.131], [2.654, 9.409, 18.017], [4.563, 6.265, 12.83], [4.489, 6.602, 21.665], [1.049, 8.171, 17.662], [2.661, 7.457, 11.678], [4.487, 2.604, 23.242], [9.741, 6.566, 23.626], [0.991, 9.327, 21.856], [2.741, 3.753, 23.679], [4.716, 8.751, 14.31], [6.238, 1.311, 23.612], [4.397, 0.284, 17.819], [2.741, 10.442, 22.136], [0.983, 1.356, 21.657], [6.243, 10.442, 22.14], [4.487, 1.352, 21.656], [2.741, 0.039, 19.934], [9.742, 10.446, 22.142], [9.742, 9.01, 23.674], [9.884, 5.317, 19.93], [4.492, 9.325, 21.85], [7.991, 1.355, 21.66], [4.493, 7.858, 23.246], [1.011, 1.283, 19.569], [7.781, 1.492, 19.476], [0.988, 2.604, 23.246], [1.163, 4.353, 19.119], [6.236, 3.753, 23.669], [1.076, 6.653, 16.263], [9.648, 9.568, 17.952], [7.938, 7.237, 16.524], [7.994, 7.858, 23.247], [3.793, 7.922, 18.691], [6.239, 5.193, 22.145], [2.74, 5.194, 22.152], [4.38, 6.262, 19.479], [1.502, 4.729, 17.166], [0.992, 7.86, 23.251], [9.739, 1.314, 23.617], [6.485, 0.597, 15.368], [2.557, 2.65, 19.289], [6.286, 5.647, 20.068], [9.741, 5.196, 22.153], [7.994, 6.604, 21.664], [7.638, 1.988, 16.213], [10.415, 2.829, 19.104], [5.798, 3.16, 16.395], [7.992, 4.078, 21.859], [7.995, 9.327, 21.854], [2.685, 5.36, 20.036], [2.741, 6.565, 23.623], [8.319, 3.753, 15.272], [2.737, 1.311, 23.607], [0.99, 4.08, 21.864], [6.244, 6.562, 23.617], [5.214, 9.803, 16.075], [3.042, 9.521, 16.05], [4.486, 4.075, 21.854], [7.989, 2.607, 23.246], [9.738, 3.755, 23.679], [4.458, 1.397, 19.502], [5.895, 2.765, 19.386], [0.987, 6.607, 21.669], [9.74, 6.345, 16.87], [8.139, 0.455, 17.788], [0.575, 8.113, 14.516], [2.522, 9.045, 13.974], [8.168, 6.63, 14.566], [7.17, 4.983, 14.59], [0.917, 0.19, 17.899], [0.036, 3.507, 15.388], [5.733, 5.778, 15.467], [0.427, 5.455, 14.638], [4.679, 6.928, 14.52], [2.246, 2.865, 14.588], [9.645, 0.218, 19.932], [8.53, 8.032, 18.682], [9.104, 1.298, 12.022], [9.736, 10.131, 14.264], [6.267, 8.351, 16.722], [3.944, 4.366, 15.996], [9.9, 6.725, 13.833], [6.299, 4.054, 18.0]]}, "structure_after_r2SCAN": {"cell_angstrom": [10.5, 10.5, 29.0], "elements": "Si O O Si O O Si O O O O O O O O O O O Si Si O Si O O O O Si Si O O Si O O Si Si O Si O Si Si O O O O Si Si O O O O O O O Si Si O O O Si Si Si O O Si O O O Si O O O Si O O O O Hf O O O O Hf O O O O Hf O O O O O O Hf O Hf O O Hf O O O O Hf Hf Hf Hf Hf O Hf Hf Hf Hf O Hf Hf Hf O Hf O O O O Hf O Hf O O O O O O O O O O Hf O O Hf O Hf O O O O O Dy O Ga O Dy O O Ga O O O O Dy O Dy Ga Ga", "tags": "00100110100011011001000010011011101100100111100001101101110010010111010111121121111211222212122221221222112121112122112211122111221212221122211211111111111111111111", "positions_angstrom": [[9.808, 4.388, 6.117], [6.827, 3.411, 7.91], [9.923, 6.568, 11.993], [0.954, 9.727, 6.564], [6.502, 7.398, 5.568], [4.716, 6.797, 10.142], [2.998, 4.507, 9.3], [2.878, 5.903, 8.473], [8.576, 7.456, 9.9], [0.759, 0.532, 5.578], [5.803, 4.938, 6.12], [9.678, 7.114, 7.572], [8.396, 3.88, 12.068], [4.526, 0.364, 11.433], [9.866, 4.404, 7.731], [3.051, 8.438, 9.169], [1.371, 0.732, 13.662], [4.779, 7.23, 7.405], [6.358, 0.833, 6.552], [8.692, 10.488, 11.206], [8.28, 4.0, 5.722], [10.03, 7.358, 6.009], [0.396, 3.266, 5.624], [7.738, 0.859, 7.451], [6.301, 4.161, 10.434], [0.888, 8.255, 5.883], [6.811, 3.658, 6.314], [10.032, 6.994, 10.5], [2.146, 9.969, 11.218], [4.859, 0.7, 7.268], [0.104, 4.212, 9.149], [6.339, 2.168, 12.15], [6.171, 4.554, 13.115], [3.263, 0.778, 7.702], [5.811, 3.279, 9.163], [3.165, 4.909, 10.887], [3.914, 7.117, 8.748], [10.159, 9.804, 7.586], [5.97, 1.01, 11.099], [6.037, 6.415, 6.763], [4.265, 3.652, 8.729], [0.35, 3.101, 12.797], [5.876, 1.727, 9.645], [1.64, 3.708, 9.02], [3.788, 6.327, 11.432], [0.844, 1.93, 6.429], [7.196, 6.24, 7.922], [6.655, 10.052, 5.571], [10.175, 5.834, 5.442], [2.554, 2.043, 11.77], [0.114, 5.678, 9.776], [2.39, 1.992, 6.992], [0.544, 8.213, 10.104], [3.068, 0.788, 10.886], [7.415, 8.677, 5.965], [9.314, 9.417, 12.194], [9.956, 3.13, 10.176], [3.095, 0.997, 9.301], [9.21, 0.554, 8.098], [8.287, 7.394, 8.34], [1.747, 2.26, 13.199], [6.299, 2.237, 5.707], [8.869, 8.301, 5.321], [2.062, 8.521, 10.445], [10.222, 1.77, 7.629], [3.068, 6.91, 15.23], [7.071, 10.354, 11.144], [6.781, 3.716, 11.934], [7.6, 8.695, 7.608], [9.141, 0.286, 9.679], [2.43, 9.941, 7.232], [9.617, 2.9, 11.734], [6.126, 0.682, 19.674], [7.849, 3.324, 17.75], [9.498, 1.819, 15.23], [6.178, 9.387, 23.317], [8.148, 6.628, 19.181], [7.312, 6.023, 17.473], [2.679, 9.39, 23.319], [4.488, 5.312, 17.613], [8.974, 9.356, 15.869], [2.601, 9.77, 17.711], [4.405, 6.303, 12.87], [4.424, 6.984, 21.315], [0.988, 8.531, 17.443], [2.6, 7.502, 11.601], [4.422, 2.987, 22.891], [9.676, 6.948, 23.276], [0.926, 9.709, 21.506], [2.676, 4.135, 23.328], [4.715, 9.118, 13.999], [6.173, 1.694, 23.262], [4.331, 0.689, 17.475], [2.676, 10.824, 21.786], [0.918, 1.739, 21.306], [6.178, 10.825, 21.789], [4.422, 1.734, 21.305], [2.672, 0.4, 19.587], [9.677, 10.829, 21.792], [9.678, 9.392, 23.324], [9.82, 5.637, 19.606], [4.427, 9.707, 21.5], [7.926, 1.738, 21.31], [4.428, 8.241, 22.896], [0.939, 1.643, 19.207], [7.686, 1.854, 19.148], [0.923, 2.987, 22.896], [1.105, 4.703, 18.846], [6.171, 4.135, 23.319], [1.048, 6.997, 16.066], [9.579, 9.909, 17.686], [7.833, 7.596, 16.213], [7.929, 8.241, 22.896], [3.75, 8.29, 18.368], [6.174, 5.575, 21.795], [2.675, 5.576, 21.801], [4.323, 6.612, 19.118], [1.45, 5.085, 16.918], [0.927, 8.243, 22.901], [9.674, 1.696, 23.266], [6.469, 0.986, 15.088], [2.494, 3.018, 19.029], [6.222, 6.001, 19.716], [9.676, 5.578, 21.802], [7.929, 6.987, 21.314], [7.648, 2.353, 15.929], [10.386, 3.164, 18.596], [5.826, 3.602, 15.998], [7.927, 4.461, 21.509], [7.93, 9.71, 21.503], [2.64, 5.738, 19.694], [2.676, 6.948, 23.272], [8.398, 4.12, 15.047], [2.672, 1.693, 23.257], [0.925, 4.462, 21.514], [6.179, 6.945, 23.266], [5.171, 10.211, 15.773], [3.013, 9.865, 15.759], [4.421, 4.458, 21.504], [7.924, 2.989, 22.896], [9.673, 4.138, 23.328], [4.368, 1.781, 19.168], [5.791, 3.138, 19.021], [0.922, 6.99, 21.318], [9.674, 6.759, 16.593], [8.078, 0.82, 17.488], [0.558, 8.42, 14.357], [2.494, 9.273, 13.752], [8.15, 6.97, 14.27], [7.193, 5.3, 14.395], [0.853, 0.54, 17.553], [0.087, 3.845, 15.292], [5.84, 6.249, 15.262], [0.456, 5.761, 14.471], [4.709, 7.345, 14.365], [2.317, 3.179, 14.402], [9.589, 0.583, 19.603], [8.448, 8.395, 18.404], [9.139, 1.372, 12.018], [9.766, 10.455, 14.115], [6.202, 8.766, 16.446], [3.981, 4.747, 15.559], [9.906, 7.038, 13.675], [6.228, 4.434, 17.664]]}, "notes_on_the_results": {"known_limit": "Where our DFT code holds a lanthanide's 4f shell in the core, it uses pslibrary's PAW files with an added f projector. That projector was set by agreement with VASP, so a repeat in VASP isn't wholly independent. "}, "run_times": ["melt and quench of 2 cells with the learned potential PET-MAD, 64 runs (164 atoms): 2,379 to 7,115 s each on 4 vCPUs (AMD EPYC, Intel Xeon).", "r²SCAN relaxation in our DFT code, 128 runs (164 atoms): 133 to 1,207 s each on 16 vCPUs (AMD EPYC, Intel Xeon).", "HSE06 single point in our DFT code, 4 runs (164 atoms): 446 to 975 s each on 16 vCPUs (AMD EPYC, Intel Xeon)."]}